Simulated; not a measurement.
{"formula": "Mg2MnCr3S8", "space_group": "R-3m", "property": "lattice thermal conductivity", "of": {"temperature_K": 600}, "method": {"name": "the phonons' Boltzmann equation with three-phonon, four-phonon and isotope scattering but none by electrons or spins, and wave-like tunnelling between branches, on forces from r²SCAN", "program": "The DFT code, phono3py 4.13 and FourPhonon 1.3, with our own scripts for the force constants", "known_error": "In our test on six metals, against the lattice's part in published calculations that have the electrons' scattering, three came within 15% and three were about 2 to 4 times too high, and four carbides and nitrides that we checked for their high values were 4 to 9 times too high."}, "notes": ["The crystal is taken as perfectly ordered, and any mixing of its elements on one kind of site, as in a solid solution, would usually lower the conductivity, and greatly if their masses differ widely.", "The conductivity is a mean over directions, for the perfect lattice as it is at 0 K, whether or not that survives to this temperature.", "The force constants were fitted to the forces in 86 randomly displaced supercells, without the long-range forces of Born charges, which need a gap.", "The forces are those of the ferromagnetic state that was calculated, at 0 K. Heat that the spins carry is left out, and so is their scattering of phonons. That scattering would lower the lattice's part, above all where the spins are disordered.", "In r²SCAN the crystal has no gap, or one of under 0.1 eV. Heat that electrons carry, which is most of a good metal's, is left out, and so is their scattering of phonons. In our test, InAs, InSb and black phosphorus, whose calculated gaps are under 0.1 eV, came within 13% of their measured conductivities. Cu, TiC and θ-TaN came within 15% of the lattice's part in published calculations that have that scattering, but W was 4 times as high. Al was about 2 to 3.5 times as high as published even without it. TiN, HfN, TaC and NbC, which were checked for their high values, were 4 to 9 times as high as published lattice parts.", "The strongest bonds set the cubic forces' share, which says little of a loosely held atom.", "The carriers' medians are weighted by the heat that each mode carries, and that of the free path needn't be the product of the other two. These medians follow whichever modes still carry the heat, so more scattering can raise them.", "Branches are counted from the lowest at each wavevector.", "The phonons' mesh has 729 wavevectors, and a listed mode's share of the heat is that of all its equivalent wavevectors together. The modes nearest Γ also stand for the longer waves that the mesh misses, so their shares, and those of the lowest frequencies, depend on the mesh.", "Tunnelling between branches is in the conductivity, and is left out of the shares of the heat and of the medians.", "An element's sites are numbered in the order in which the structure lists them.", "The heat capacity and the diffusivity too are the vibrations' alone.", "The supercells' electrons are smeared by 0.2 eV, which weakens any anomaly that comes from the Fermi surface.", "Wavevectors q are in the reciprocal axes of the conventional cell.", "The remaining notes are on the crystal's structure and ground state.", "Without a U, r²SCAN can turn an insulating sulfide or selenide with moments into a metal, as r²SCAN did GaV₄S₈ in our tests, though most such metals had no gap in HSE06 either.", "r²SCAN can give a metal moments that are too large, or that the real one lacks, and can choose the wrong order."], "caution": "The crystal's structure or ground state is in some doubt; see the notes after the results.", "structure": {"cell": {"a": 7.218, "c": 17.668}, "sites": [["Mg", "6c", 0, 0, 0.3758], ["Mn", "3a", 0, 0, 0], ["Cr", "9d", 0.5, 0, 0.5], ["S", "6c", 0, 0, 0.2378], ["S", "18h", 0.1513, 0.8487, 0.0893]], "relaxed_in": "r²SCAN", "starting_structure": "a calculated one from the Materials Project"}, "values": {"conductivity_W_per_m_K": 4.2, "conductivity_by_axis_W_per_m_K": {"a": 4.7, "b": 4.7, "c": 3.4}, "isotopically_pure_conductivity_W_per_m_K": 4.3, "conductivity_in_100_nm_grains_W_per_m_K": 2.8, "conductivity_by_axis_within_one_100_nm_grain_W_per_m_K": {"a": 3.1, "b": 3.1, "c": 2.3}, "frequency_below_which_heat_is_carried_in_100_nm_grains_cm-1": {"50%": 71, "90%": 207}, "percent_of_heat_by_the_lowest_three_branches_in_100_nm_grains": 70, "lattice_thermal_diffusivity_mm2_per_s": 2.0, "isochoric_heat_capacity_MJ_per_m3_K": 2.11, "heat_carriers": {"median_free_path_nm": 44, "median_speed_km_per_s": 3.5, "median_lifetime_ps": 11, "percent_of_heat_capacity_that_carries_half_the_heat": 0.53}, "frequency_below_which_heat_is_carried_cm-1": {"50%": 54, "90%": 166}, "percent_of_heat_by_frequency_cm-1": {"0 to 25": 7, "25 to 50": 38, "50 to 75": 25, "75 to 100": 10, "100 to 125": 3, "125 to 150": 5, "150 to 175": 3, "175 to 200": 2, "200 to 225": 1, "225 to 250": 2, "over 250": 4}, "percent_of_heat_by_branch": {"1": 18, "2": 36, "3": 26, "4": 1, "5": 1, "6": 3, "7 to 42": 14}, "modes_that_carry_the_most_heat": [{"branch": 3, "at": "q = (1/9, 0, 0)", "equivalent_wavevectors": 6, "frequency_cm-1": 39, "speed_km_per_s": 6.5, "lifetime_ps": 46, "percent_of_heat": 10.9}, {"branch": 2, "at": "q = (1/9, 0, 0)", "equivalent_wavevectors": 6, "frequency_cm-1": 20, "speed_km_per_s": 3.6, "lifetime_ps": 70, "percent_of_heat": 5.1}, {"branch": 2, "at": "q = (1/9, 0, 1/3)", "equivalent_wavevectors": 6, "frequency_cm-1": 31, "speed_km_per_s": 3.7, "lifetime_ps": 51, "percent_of_heat": 3.8}, {"branch": 1, "at": "q = (0, 1/9, 1/3)", "equivalent_wavevectors": 6, "frequency_cm-1": 30, "speed_km_per_s": 3.8, "lifetime_ps": 42, "percent_of_heat": 3.3}, {"branch": 3, "at": "q = (0, 0, 1/3)", "equivalent_wavevectors": 2, "frequency_cm-1": 41, "speed_km_per_s": 6.4, "lifetime_ps": 32, "percent_of_heat": 3.0}, {"branch": 2, "at": "q = (1/9, 1/9, 0)", "equivalent_wavevectors": 6, "frequency_cm-1": 38, "speed_km_per_s": 3.6, "lifetime_ps": 43, "percent_of_heat": 2.6}, {"branch": 3, "at": "q = (1/9, 0, 1/3)", "equivalent_wavevectors": 6, "frequency_cm-1": 54, "speed_km_per_s": 5.9, "lifetime_ps": 11, "percent_of_heat": 2.1}, {"branch": 3, "at": "q = (1/9, 1/9, 0)", "equivalent_wavevectors": 6, "frequency_cm-1": 65, "speed_km_per_s": 5.8, "lifetime_ps": 13, "percent_of_heat": 2.0}], "heat_capacity_weighted_anharmonic_linewidth_percent_of_frequency": 2.5, "cubic_forces_at_classical_thermal_displacements_percent_of_harmonic": 24, "four_phonon_percent_of_heat_carrying_phonons_scattering": 10, "tunnelling_percent_of_conductivity": 9}, "ground_state": {"method": "r²SCAN", "program": "dft", "energy_above_hull_meV_per_atom": 26, "magnetic_order": "ferromagnetic"}, "notes_on_the_results": {"notes": ["The conductivity would be 11% higher without four-phonon scattering, and 1% lower in the relaxation-time approximation.", "Our own correction for the longest sound waves, which phono3py's mesh samples poorly, gives 13% of the conductivity.", "The grains' walls are taken to scatter every phonon. The conductivity in grains includes 0.40 W/(m K) of tunnelling, which was calculated again with the walls' scattering added to the modes' widths. The values by axis within one grain include tunnelling.", "Tunnelling isn't calculated again for the mean values without four-phonon scattering and with one isotope of each element, but is held at 0.40 W/(m K).", "By the fitted force constants, the lowest optical mode at Γ is 122 cm⁻¹, with 40% of its kinetic energy on S (26% on S2 and 14% on S1), 32% on Mn and 29% on Cr; and the lowest mode of the waves that double the cell, at q = (0, 0, 3/2), is 52 cm⁻¹, moving the atoms mostly perpendicular to c, with 54% of its kinetic energy on S (39% on S2 and 15% on S1) and 41% on Cr. A mode can be low because its atoms are heavy, so these shares needn't show which atom is held most loosely.", "A separate calculation of its harmonic spectrum, by frozen waves, found no imaginary mode at its own wavevectors.", "The remaining notes are on the crystal's structure and ground state.", "The Mn ions lie on a symmetry axis and, by a rough count from the net moment, may have their d level partly filled, and no run started from a Jahn–Teller distortion that alternates from ion to ion. So r²SCAN could have missed a gap that needs such a distortion, or an order of the orbitals or charges."]}, "run_times": {"this_property": ["Drawing of randomly displaced supercells: 1 s on 4 vCPUs (AMD EPYC).", "r²SCAN single point, 90 runs (spin-polarised): from 28 s (42 atoms, 24 k-points) to 3.9 min (70 atoms, 40 k-points) on 16 vCPUs (AMD EPYC), summing to 98 min.", "phono3py and FourPhonon, phonon Boltzmann transport with three-phonon scattering and randomly sampled four-phonon processes, after a fit of force constants to given forces (14 atoms, 729 three-phonon q-points): 5.1 min on 16 vCPUs (AMD EPYC).", "Together these used 28 vCPU-hours."]}}